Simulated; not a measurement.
{"formula": "C20H20F6PS12", "space_group": "P1", "property": "relaxed structure and formation energy", "method": {"name": "r²SCAN+rVV10", "program": "dft", "known_error": "On molecular and organic crystals with hydrogen in our tests, none with a Hubbard U, it put 14 formation energies 0.1 eV per atom below their measured enthalpies, and made volumes 5% too small, on average. Its competing phases and elements may have used any of our builds. Put on one zero, their energies agreed within 0.13 meV per atom in nine of ten, but about one magnetic run in fifty ended in another state."}, "notes": ["The hull is built from a list of measured and predicted phases of these elements, in the same method. Most of those were relaxed by a learned potential and then loosely by DFT, which in a few left the potential's cell as it was.", "The states at the Fermi level are averaged over about 0.1 eV.", "The formation energy leaves out zero-point energy, which matters with so much hydrogen.", "The cohesive energy is relative to free atoms, and not to free molecules.", "An organic compound can lie far above the hull and still keep, since its bonds change only over high barriers.", "The groups are judged by their atoms' distances, and leave out bonds to metals.", "A label such as C1 counts that element's sites, in the structure's order.", "Our list of phases has no other structure of this formula, so none was compared."], "values": {"formation_energy_eV_per_atom": -0.302, "energy_above_hull_meV_per_atom": 146, "cohesive_energy_eV_per_atom": 4.48, "band_gap_eV": 0.0, "states_at_fermi_level_per_eV_per_atom": 0.1, "unenhanced_sommerfeld_coefficient_mJ_per_K2_per_mol_of_atoms": 0.24, "density_g_per_cm3": 1.86, "volume_Å3_per_atom": 11.95, "magnetic_order": "none", "covalent_groups_of_non_metals_per_formula_unit": {"C10H10S6": 2, "PF6": 1}, "dimensions_of_bonding": 0, "is_polar": true, "nearest_neighbours_Å": {"C–H": 1.08, "C–C": 1.34, "P–F": 1.61, "C–S": 1.73}, "neighbours": {"C1 and C15": "1 H at 1.09 Å, 2 C at 1.51 to 1.53 Å (C–C–C 109 to 112°) and 1 S at 1.83 to 1.84 Å", "C2 and C14": "2 H at 1.09 to 1.10 Å (106 to 107° apart) and 2 C at 1.52 to 1.53 Å (C–C–C 113 to 115°)", "C3, C4, C6, C9, C12, C13, C16 and C20": "1 C at 1.36 to 1.37 Å and 2 S at 1.73 to 1.75 Å", "C5, C8, C10 and C11": "1 H at 1.08 Å, 1 C at 1.34 Å and 1 S at 1.73 Å (C–C–S 117 to 118°)", "C7 and C17": "3 H at 1.09 Å and 1 C at 1.52 Å", "C18 and C19": "2 H at 1.09 Å (108 to 109° apart), 1 C at 1.51 to 1.52 Å and 1 S at 1.80 to 1.81 Å (C–C–S 115°)", "H1, H2, H3, H4, H5, H6, H7, H8, H9, H10, H11, H12, H13, H14, H15, H16, H17, H18, H19 and H20": "1 C at 1.08 to 1.10 Å", "P": "6 F (1 at 1.61 and 5 at 1.62 Å)", "S1, S2, S3, S4, S5, S6, S7, S8, S9, S10, S11 and S12": "2 C at 1.73 to 1.84 Å (95 to 105° apart)", "F1, F2, F3, F4, F5 and F6": "1 P at 1.61 to 1.62 Å"}, "lowest_mixture_of_other_formulas": [{"formula": "CH4", "space_group": "I-43m", "share_of_atoms": 0.403, "formation_energy_eV_per_atom": -0.258, "structure_is_from": "the Materials Project"}, {"formula": "C", "share_of_atoms": 0.259}, {"formula": "S", "share_of_atoms": 0.203}, {"formula": "PF5", "space_group": "P6_3/mmc", "share_of_atoms": 0.102, "formation_energy_eV_per_atom": -2.827, "structure_is_from": "the Materials Project"}, {"formula": "HF", "space_group": "Cmc2_1", "share_of_atoms": 0.034, "formation_energy_eV_per_atom": -1.678, "structure_is_from": "our own calculations"}], "energy_above_that_mixture_meV_per_atom": 146}, "structure": {"cell": {"a": 6.586, "b": 8.54, "c": 13.896, "alpha": 104.3, "beta": 92.86, "gamma": 109.76}, "sites": [["C", "1a", 0, 0, 0], ["C", "1a", 0.0039, 0.9, 0.077], ["C", "1a", 0.1096, 0.0278, 0.8119], ["C", "1a", 0.1411, 0.1181, 0.647], ["C", "1a", 0.1979, 0.4885, 0.0264], ["C", "1a", 0.2046, 0.152, 0.5597], ["C", "1a", 0.229, 0.9414, 0.132], ["C", "1a", 0.2201, 0.2142, 0.3882], ["C", "1a", 0.3621, 0.5049, 0.8648], ["C", "1a", 0.3797, 0.4535, 0.0386], ["C", "1a", 0.3991, 0.1781, 0.406], ["C", "1a", 0.4133, 0.5378, 0.7758], ["C", "1a", 0.4303, 0.6395, 0.6152], ["C", "1a", 0.4636, 0.73, 0.3409], ["C", "1a", 0.5693, 0.7514, 0.4465], ["C", "1a", 0.6219, 0.6169, 0.6328], ["C", "1a", 0.6306, 0.801, 0.2756], ["C", "1a", 0.6982, 0.6339, 0.4445], ["C", "1a", 0.7673, 0.9435, 0.9496], ["C", "1a", 0.929, 0.0658, 0.7943], ["H", "1a", 0.0643, 0.1391, 0.0366], ["H", "1a", 0.0889, 0.4953, 0.0815], ["H", "1a", 0.1737, 0.2455, 0.3216], ["H", "1a", 0.2164, 0.8775, 0.1917], ["H", "1a", 0.3109, 0.0805, 0.1655], ["H", "1a", 0.3337, 0.8969, 0.0821], ["H", "1a", 0.3476, 0.7974, 0.3478], ["H", "1a", 0.3672, 0.5927, 0.306], ["H", "1a", 0.4388, 0.4268, 0.1046], ["H", "1a", 0.5179, 0.175, 0.3551], ["H", "1a", 0.5479, 0.7949, 0.204], ["H", "1a", 0.5954, 0.4986, 0.4113], ["H", "1a", 0.6655, 0.9659, 0.0074], ["H", "1a", 0.6746, 0.8865, 0.4813], ["H", "1a", 0.7051, 0.8064, 0.9085], ["H", "1a", 0.7316, 0.9365, 0.3114], ["H", "1a", 0.7371, 0.7269, 0.2594], ["H", "1a", 0.8296, 0.6666, 0.3997], ["H", "1a", 0.8996, 0.9339, 0.131], ["H", "1a", 0.9259, 0.7608, 0.0399], ["P", "1a", 0.8233, 0.34, 0.2155], ["S", "1a", 0.0548, 0.2176, 0.4811], ["S", "1a", 0.1295, 0.5216, 0.9135], ["S", "1a", 0.1835, 0.9566, 0.9103], ["S", "1a", 0.2442, 0.5896, 0.6987], ["S", "1a", 0.2927, 0.0538, 0.7246], ["S", "1a", 0.3401, 0.7037, 0.5175], ["S", "1a", 0.4462, 0.1381, 0.5193], ["S", "1a", 0.5273, 0.4445, 0.9391], ["S", "1a", 0.6531, 0.5308, 0.7316], ["S", "1a", 0.7242, 0.0676, 0.8679], ["S", "1a", 0.8385, 0.6565, 0.5652], ["S", "1a", 0.9032, 0.1364, 0.6883], ["F", "1a", 0.0537, 0.3163, 0.1959], ["F", "1a", 0.5939, 0.3647, 0.2351], ["F", "1a", 0.7137, 0.1364, 0.207], ["F", "1a", 0.7537, 0.299, 0.0961], ["F", "1a", 0.8919, 0.3804, 0.335], ["F", "1a", 0.9357, 0.5441, 0.224]], "relaxed_in": "r²SCAN+rVV10", "before_relaxation": {"source": "a measured one from the Crystallography Open Database", "space_group": "P1", "cell": {"a": 6.648, "b": 8.784, "c": 13.979, "alpha": 103.91, "beta": 93.41, "gamma": 109.9}, "sites": [["C", "1a", 0, 0, 0], ["C", "1a", 0.0003, 0.8963, 0.0733], ["C", "1a", 0.1115, 0.0381, 0.8158], ["C", "1a", 0.1471, 0.1359, 0.6558], ["C", "1a", 0.2069, 0.4775, 0.0195], ["C", "1a", 0.2115, 0.1717, 0.5689], ["C", "1a", 0.2248, 0.9396, 0.133], ["C", "1a", 0.2345, 0.244, 0.4022], ["C", "1a", 0.3784, 0.5089, 0.8633], ["C", "1a", 0.3823, 0.4416, 0.0303], ["C", "1a", 0.4081, 0.2076, 0.4208], ["C", "1a", 0.4288, 0.5436, 0.7758], ["C", "1a", 0.452, 0.654, 0.6199], ["C", "1a", 0.4807, 0.7539, 0.3494], ["C", "1a", 0.5892, 0.7705, 0.4553], ["C", "1a", 0.6376, 0.63, 0.6371], ["C", "1a", 0.6469, 0.8169, 0.2838], ["C", "1a", 0.7117, 0.6546, 0.4508], ["C", "1a", 0.772, 0.9502, 0.9502], ["C", "1a", 0.9367, 0.0805, 0.8003], ["H", "1a", 0.0549, 0.1198, 0.0366], ["H", "1a", 0.1189, 0.4783, 0.0688], ["H", "1a", 0.2049, 0.2707, 0.3438], ["H", "1a", 0.2117, 0.87, 0.1776], ["H", "1a", 0.2803, 0.056, 0.1708], ["H", "1a", 0.3222, 0.9196, 0.0878], ["H", "1a", 0.3863, 0.8179, 0.3558], ["H", "1a", 0.3923, 0.6366, 0.3176], ["H", "1a", 0.421, 0.4147, 0.0874], ["H", "1a", 0.5056, 0.2091, 0.3756], ["H", "1a", 0.5737, 0.8049, 0.2196], ["H", "1a", 0.6111, 0.5394, 0.4231], ["H", "1a", 0.6801, 0.9539, 0.0014], ["H", "1a", 0.6888, 0.887, 0.485], ["H", "1a", 0.7239, 0.8344, 0.9094], ["H", "1a", 0.7333, 0.9335, 0.3145], ["H", "1a", 0.7386, 0.7522, 0.276], ["H", "1a", 0.8162, 0.6777, 0.4056], ["H", "1a", 0.9022, 0.9132, 0.1198], ["H", "1a", 0.9448, 0.7779, 0.0366], ["P", "1a", 0.8265, 0.3478, 0.2192], ["S", "1a", 0.0647, 0.2396, 0.4923], ["S", "1a", 0.1462, 0.5234, 0.9097], ["S", "1a", 0.1824, 0.9623, 0.9119], ["S", "1a", 0.2641, 0.6015, 0.7012], ["S", "1a", 0.2949, 0.0671, 0.7306], ["S", "1a", 0.3625, 0.7245, 0.525], ["S", "1a", 0.4494, 0.1575, 0.5297], ["S", "1a", 0.539, 0.4456, 0.9357], ["S", "1a", 0.6677, 0.5395, 0.7322], ["S", "1a", 0.7324, 0.0789, 0.8725], ["S", "1a", 0.8528, 0.6715, 0.5695], ["S", "1a", 0.913, 0.1542, 0.6957], ["F", "1a", 0.0539, 0.3306, 0.2012], ["F", "1a", 0.5992, 0.3666, 0.237], ["F", "1a", 0.7278, 0.1543, 0.2144], ["F", "1a", 0.7576, 0.3045, 0.1025], ["F", "1a", 0.8948, 0.3906, 0.3352], ["F", "1a", 0.9288, 0.5413, 0.2246]]}}, "measured": ["Measured at 150 K: a = 6.648 Å, b = 8.784 Å, c = 13.979 Å, α = 103.91°, β = 93.41° and γ = 109.90° (Mroweh et al., Journal of Materials Chemistry C, 2019; COD 7237982). The relaxed volume is 4.2% smaller. In the measured cell, the relaxed fractional coordinates put every atom but H within 0.22 Å of its measured place, and every H within 0.37 Å. A measured place of H is often rough, above all where it was found with X-rays, which hardly see H and put it too near the atom that it is bonded to."], "notes_on_the_results": {"notes": ["DFT reaches this structure both by itself and after a learned potential has taken the relaxation's first steps. No distortion of lower symmetry was looked for, except any that an order of spins or orbitals brings, so the crystal may be unstable against one.", "The strongest bonds, judged by their lengths, form separate C₁₀H₁₀S₆ and PF₆ groups, and the shortest contact between those is H–F at 2.18 Å. Between atoms other than H it is C–F at 3.01 Å.", "The formation energy is relative to graphite, H₂ molecules, black P (measured enthalpies usually start from red P or else from white P, which lies higher), orthorhombic S₈ and F₂ molecules.", "No moments survive from a start with parallel spins.", "Its Fermi level lies about 0.7 eV above a gap of about 0.4 eV, with 3 electrons between them for every 59 atoms, and about 0.1 eV below a gap of about 1.5 eV, with 1 hole between them for every 59 atoms."]}, "run_times": {"relaxation_and_ground_state": ["The learned potential PET-MAD, first guess at the structure, which DFT may not use (59 atoms): 74 s on 4 vCPUs (AMD EPYC).", "r²SCAN+rVV10 single point, 5 runs (59 atoms): from 42 s (60 k-points, light settings) to 6.0 min (144 k-points, spin-polarised) on 16 vCPUs (Intel Xeon), summing to 11 min.", "r²SCAN+rVV10 relaxation, 4 runs (59 atoms): from 46 s (24 k-points, 8 steps) to 5.1 min (64 k-points, 12 steps) on 16 vCPUs, summing to 8.8 min.", "r²SCAN+rVV10 single point with band energies (59 atoms, 80 k-points, bands at 208 k-points): 3.0 min on 16 vCPUs (Intel Xeon).", "Together these used 6.1 vCPU-hours."]}}